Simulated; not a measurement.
{"formula": "Li3TaS4", "space_group": "P-43m", "property": "refractive index and optical absorption", "method": {"name": "r²SCAN+rVV10 by independent particles, moved to HSE06's gap, without excitons, local fields, phonons or spin–orbit coupling", "program": "dft", "known_error": "In our tests on 54 crystals with direct gaps over 1.2 eV, it missed the refractive index measured below the gap by 3% on average, while Abbe numbers were about a quarter too high, and absorption near the edge was often only half the measured."}, "notes": ["The remaining notes are on the crystal's structure and ground state.", "The gap in r²SCAN+rVV10 is typically 20 to 30% too narrow, by our tests."], "values": {"refractive_index_at_long_wavelengths": 1.92, "electronic_permittivity": 3.67, "refractive_index_at_589_nm": 1.99, "abbe_number": 18, "onset_of_direct_absorption_at_1_per_μm_eV": 4.49, "onset_above_band_gap_eV": 0.32, "onset_of_direct_absorption_at_10_per_μm_eV": 4.54, "direct_absorption_at_589_nm_per_μm": 0, "efficiency_of_an_ideal_solar_cell_0.5_μm_thick_by_direct_absorption_percent": 0.0}, "structure": {"cell": {"a": 6}, "sites": [["Li", "3c", 0, 0.5, 0.5], ["Ta", "1b", 0.5, 0.5, 0.5], ["S", "4e", 0.2817, 0.2817, 0.2817]], "relaxed_in": "r²SCAN+rVV10", "starting_structure": "a calculated one, made by putting other elements into a structure from the Materials Project or the Crystallography Open Database and relaxing it with the learned potential PET-OMat"}, "ground_state": {"method": "r²SCAN+rVV10", "program": "dft", "energy_above_hull_meV_per_atom": 101, "magnetic_order": "none"}, "notes_on_the_results": {"notes": ["Every transition is moved up by 0.70 eV, which makes the least direct gap 4.49 eV, as in HSE06. The band gap in HSE06 is 4.17 eV, and without phonons nothing is absorbed between the two.", "The transition across r²SCAN+rVV10's least direct gap, at M, is forbidden or nearly so: its Kane energy 2|p|²/m is under 0.01 eV. The first transition at that point whose mean Kane energy is 1 eV or more lies 0.32 eV higher. But absorption is strong just above that gap, so the transition across the least direct gap doesn't describe the edge.", "Up to 11 eV, the mean ε₂, smoothed by 0.1 eV, has 6 peaks, of which the lowest in energy and the most prominent are 7.2 at 4.8 eV, 7.8 at 5.6 eV, 6.5 at 7.6 eV and 4.9 at 9.6 eV.", "The onsets share the error of HSE06's gap. In our tests on crystals other than halides to which it gave 4 to 6 eV, HSE06 missed 14 measured band gaps by 0.4 eV on average, nearly always too narrow, and 28 edges of absorption by as much, either way.", "The remaining notes are on the crystal's structure and ground state.", "The crystal lies 101 meV per atom above another structure of this formula, one built by analogy with a form of Li₃NbS₄, in space group I-43m."]}, "run_times": {"this_property": ["HSE06 single point (8 atoms, 32 k-points): 7 s on 16 vCPUs (Intel Xeon).", "r²SCAN+rVV10 single point with independent-particle optics (8 atoms, 5×5×5 k-mesh, 68 bands, k·p interpolation between the k-points): 10 s on 4 vCPUs (AMD EPYC).", "r²SCAN+rVV10 single point with independent-particle optics (8 atoms, 5×5×5 k-mesh, 1 k-point for the optics, 25 empty bands): 9 s on 4 vCPUs (AMD EPYC).", "Together these used 3.1 vCPU-minutes."]}}